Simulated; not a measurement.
{"formula": "NaAgPb2Br6", "space_group": "R3", "property": "orbital make-up of the electronic states", "method": {"name": "r²SCAN+rVV10, with Löwdin's projections of the states", "program": "our DFT code", "known_error": "In our tests on 61 crystals, our DFT code and VASP agreed within 0.05 eV on a centre and 1 point on a share nine times in ten, but another choice of orbitals often changes a share by 10 to 60% of itself, and typically moves a centre by 0.1 eV, or by 0.3 for an early metal's d and 0.7 for a metal's p."}, "notes": ["Our DFT code projects the states on free atoms' orbitals, made orthogonal by Löwdin's method, and our own script averages over energy, so counts and shares are approximate.", "A shell's centre is the mean energy of the middle 80% of its filled states, over all its element's atoms, and its marks are the means around their 10% and 90% points. Its count includes its share of the bonds, so a formally empty shell has one too.", "Energies are from the valence-band top, and states are counted down to −12 eV, or −17 for Pb 6s, Pb 6p and Br 4p. A shell may have gaps between its marks, so its centre is a mean and needn't be a level. Weight in a distant band can pull a mark far out, and the centre too.", "The shares of the highest filled and the lowest empty state are means over any states that are degenerate with them. Those within 0.3 eV can differ, since a flatter band nearby can outweigh that state.", "The rest of the states lies in shells that aren't named, such as most elements' outer s, or in no orbital, as between the atoms. Most metals' empty p shells aren't projected on, so their neighbours' counts and shares take in part of that weight.", "These states are calculated without spin–orbit coupling, which would split Br 4p and Pb 6p.", "The remaining notes are on the crystal's structure and ground state.", "r²SCAN+rVV10 puts Cu's and Ag's filled d levels too high, so such a compound's gap is typically 1 to 2 eV too narrow, and can close.", "With spin–orbit coupling a gap in r²SCAN+rVV10 is usually too narrow, so it needn't be nearer the real one than the gap without."], "values": {"filled_shells": {"Ag 4d": {"electrons_per_atom": 9.9, "centre_eV": -1.74, "lower_mark_eV": -3.0, "upper_mark_eV": -0.2}, "Pb 6s": {"electrons_per_atom": 2.0, "centre_eV": -6.68, "lower_mark_eV": -8.0, "upper_mark_eV": -1.0}, "Pb 6p": {"electrons_per_atom": 1.4, "centre_eV": null, "lower_mark_eV": null, "upper_mark_eV": -1.6}, "Br 4p": {"electrons_per_atom": 5.5, "centre_eV": -1.94, "lower_mark_eV": -3.3, "upper_mark_eV": -0.5}}, "shares_within_0.3_eV_of_the_valence_band_top_percent": {"Br 4p": 57, "Ag 4d": 38, "Pb 6s": 2, "Pb 6p": 1, "the rest": 2}, "shares_within_0.3_eV_of_the_conduction_band_bottom_percent": {"Pb 6p": 76, "Br 4p": 10, "the rest": 14}, "shares_of_the_highest_filled_state_percent": {"Br 4p": 62, "Ag 4d": 31, "Pb 6s": 6, "Pb 6p": 1, "the rest": 1}, "shares_of_the_lowest_empty_state_percent": {"Pb 6p": 77, "Br 4p": 8, "the rest": 15}}, "structure": {"cell": {"a": 7.444, "c": 19.88}, "sites": [["Na", "3a", 0, 0, 0], ["Ag", "3a", 0, 0, 0.499], ["Pb", "3a", 0, 0, 0.1947], ["Pb", "3a", 0, 0, 0.6941], ["Br", "9b", 0.0118, 0.3725, 0.7619], ["Br", "9b", 0.024, 0.7086, 0.5937]], "relaxed_in": "r²SCAN+rVV10", "starting_structure": "a calculated one from the Alexandria database"}, "ground_state": {"method": "r²SCAN+rVV10", "program": "our DFT code", "energy_above_hull_meV_per_atom": 36, "magnetic_order": "none"}, "notes_on_the_results": {"notes": ["Part of Pb 6p lies far down, among the s bands, which pull its lower mark down to −14.1 eV, and can pull its centre too, which comes out at −3.92 eV, so neither is given as a value."]}, "run_times": {"this_property": ["Our DFT code, r²SCAN+rVV10 single point with density of states (10 atoms, 4×4×4 k-mesh, 9×9×9 k-mesh for the density of states): 29 s on 16 vCPUs (Intel Xeon)."]}}